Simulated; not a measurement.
{"formula": "Ga4V2O9", "space_group": "P-3c1", "property": "lattice thermal conductivity", "of": {"temperature_K": 300}, "method": {"name": "the phonons' Boltzmann equation with three-phonon, four-phonon and isotope scattering but none by spins, and wave-like tunnelling between branches, on forces from r²SCAN+U", "program": "The DFT code, phono3py 4.13 and FourPhonon 1.3, with our own scripts for the force constants", "known_error": "In our test of r²SCAN near 300 K on 44 crystals that are bonded in three dimensions, it lay typically 13% above single crystals' measured values and 50% above polycrystals', and one in ten was off by a factor of 2. None of those was a metal or a magnet, or held hydrogen."}, "notes": ["The crystal is taken as perfectly ordered, and any mixing of its elements on one kind of site, as in a solid solution, would usually lower the conductivity, and greatly if their masses differ widely.", "The conductivity is a mean over directions, for the perfect lattice as it is at 0 K, whether or not that survives to this temperature.", "The force constants were fitted to the forces in 24 randomly displaced supercells, with Born charges found by perturbation theory with PBEsol+U, on the crystal as relaxed in that, with a U of 2.4 eV on V.", "The strongest bonds set the cubic forces' share, which says little of a loosely held atom.", "The carriers' medians are weighted by the heat that each mode carries, and that of the free path needn't be the product of the other two. These medians follow whichever modes still carry the heat, so more scattering can raise them.", "Branches are counted from the lowest at each wavevector.", "The phonons' mesh has 147 wavevectors, and a listed mode's share of the heat is that of all its equivalent wavevectors together. The modes nearest Γ also stand for the longer waves that the mesh misses, so their shares, and those of the lowest frequencies, depend on the mesh.", "Tunnelling between branches is in the conductivity, and is left out of the shares of the heat and of the medians.", "The grains' walls are taken to scatter every phonon. The values by axis within one grain have the bulk crystal's tunnelling.", "An element's sites are numbered in the order in which the structure lists them.", "The heat capacity and the diffusivity too are the vibrations' alone.", "Wavevectors q are in the reciprocal axes of the conventional cell.", "The remaining notes are on the crystal's structure and ground state.", "In our tests on oxides, the gap in r²SCAN with a U missed measured ones by 0.5 eV on average, and was about as often too wide as too narrow.", "r²SCAN+U can choose the wrong magnetic order, or give one to a crystal that really has none."], "values": {"conductivity_W_per_m_K": 5.8, "conductivity_by_axis_W_per_m_K": {"a": 4.8, "b": 4.8, "c": 7.8}, "isotopically_pure_conductivity_W_per_m_K": 5.8, "conductivity_in_100_nm_grains_W_per_m_K": 4.4, "conductivity_by_axis_within_one_100_nm_grain_W_per_m_K": {"a": 4.1, "b": 4.1, "c": 5.0}, "frequency_below_which_heat_is_carried_in_100_nm_grains_cm-1": {"50%": 99, "90%": 232}, "percent_of_heat_by_the_lowest_three_branches_in_100_nm_grains": 42, "lattice_thermal_diffusivity_mm2_per_s": 1.8, "isochoric_heat_capacity_MJ_per_m3_K": 3.16, "heat_carriers": {"median_free_path_nm": 22, "median_speed_km_per_s": 3.8, "median_lifetime_ps": 4.6, "percent_of_heat_capacity_that_carries_half_the_heat": 0.62}, "frequency_below_which_heat_is_carried_cm-1": {"50%": 82, "90%": 202}, "percent_of_heat_by_frequency_cm-1": {"0 to 50": 11, "50 to 100": 50, "100 to 150": 23, "150 to 200": 6, "200 to 250": 4, "250 to 300": 2, "over 300": 5}, "percent_of_heat_by_branch": {"1": 12, "2": 18, "3": 11, "4": 8, "5": 25, "6": 2, "7 to 90": 24}, "modes_that_carry_the_most_heat": [{"branch": 5, "at": "q = (0, 0, 1/3)", "equivalent_wavevectors": 2, "frequency_cm-1": 63, "speed_km_per_s": 7.5, "lifetime_ps": 45, "percent_of_heat": 15.7}, {"branch": 3, "at": "q = (1/7, 0, 0)", "equivalent_wavevectors": 6, "frequency_cm-1": 82, "speed_km_per_s": 7.0, "lifetime_ps": 4.5, "percent_of_heat": 5.2}, {"branch": 5, "at": "q = (1/7, 0, 1/3)", "equivalent_wavevectors": 6, "frequency_cm-1": 104, "speed_km_per_s": 7.2, "lifetime_ps": 5.0, "percent_of_heat": 4.8}, {"branch": 2, "at": "q = (1/7, 0, 0)", "equivalent_wavevectors": 6, "frequency_cm-1": 43, "speed_km_per_s": 3.7, "lifetime_ps": 12, "percent_of_heat": 4.0}, {"branch": 2, "at": "q = (1/7, 0, 1/3)", "equivalent_wavevectors": 6, "frequency_cm-1": 54, "speed_km_per_s": 3.9, "lifetime_ps": 12, "percent_of_heat": 3.4}, {"branch": 2, "at": "q = (0, 1/7, 1/3)", "equivalent_wavevectors": 6, "frequency_cm-1": 56, "speed_km_per_s": 3.8, "lifetime_ps": 12, "percent_of_heat": 3.3}, {"branch": 5, "at": "q = (0, 1/7, 1/3)", "equivalent_wavevectors": 6, "frequency_cm-1": 98, "speed_km_per_s": 6.6, "lifetime_ps": 3.9, "percent_of_heat": 3.2}, {"branch": 1, "at": "q = (0, 1/7, 1/3)", "equivalent_wavevectors": 6, "frequency_cm-1": 55, "speed_km_per_s": 4.2, "lifetime_ps": 7.2, "percent_of_heat": 2.4}], "heat_capacity_weighted_anharmonic_linewidth_percent_of_frequency": 2.9, "cubic_forces_at_classical_thermal_displacements_percent_of_harmonic": 15, "four_phonon_percent_of_heat_carrying_phonons_scattering": 5, "tunnelling_percent_of_conductivity": 17}, "structure": {"cell": {"a": 5.019, "c": 13.554}, "sites": [["Ga", "4d", "1/3", "2/3", 0.0218], ["Ga", "4d", "1/3", "2/3", 0.3132], ["V", "4c", 0, 0, 0.146], ["O", "6f", 0.3072, 0, 0.25], ["O", "12g", 0.0292, 0.3674, 0.9174]], "relaxed_in": "r²SCAN+U (U = 1 eV on V)", "starting_structure": "a calculated one from the Alexandria database"}, "ground_state": {"method": "r²SCAN+U", "program": "dft", "energy_above_hull_meV_per_atom": 41, "magnetic_order": "antiferromagnetic"}, "notes_on_the_results": {"notes": ["The forces are those of the antiferromagnetic state that was calculated, at 0 K. Its spins or orbitals then have less symmetry than the crystal, so the fit averages the force constants over their domains, and misses the harmonic forces by 2.4%. Heat that the spins carry is left out, and so is their scattering of phonons. That scattering would lower the lattice's part, above all where the spins are disordered. In our test at 300 K, MnF₂, MnO and MnTe, and NiO and Fe₂O₃ with a U, came out at 0.7 to 1.4 times their measured conductivities, but Cr₂O₃ at 3.4 times.", "The conductivity would be 4% higher without four-phonon scattering, and unchanged in the relaxation-time approximation.", "Our own correction for the longest sound waves, which phono3py's mesh samples poorly, gives 15% of the conductivity.", "Tunnelling isn't calculated again for the mean values without four-phonon scattering, with one isotope of each element and in grains, but is held at 0.97 W/(m K).", "By the fitted force constants, the lowest optical mode at Γ is 89 cm⁻¹, moving the atoms mostly perpendicular to c, with 57% of its kinetic energy on Ga (55% on Ga2), 22% on V and 21% on O (15% on O1); and the lowest mode of the waves that double the cell, at A, is 47 cm⁻¹, moving the atoms mostly perpendicular to c, with 54% of its kinetic energy on Ga (28% on Ga2 and 26% on Ga1), 27% on O (18% on O2) and 19% on V.", "A separate calculation of its harmonic spectrum, by frozen waves, found no imaginary mode at its own wavevectors."]}, "run_times": {"this_property": ["Drawing of randomly displaced supercells: 5 s on 4 vCPUs (AMD EPYC).", "r²SCAN+U single point, 26 runs (spin-polarised): from 4.0 min (180 atoms, 4 k-points) to 22 min (300 atoms, 2 k-points) on 16 vCPUs (AMD EPYC), summing to 3.9 h.", "r²SCAN+U single point, 2 runs (300 atoms, 2×2×2 k-mesh, spin-polarised): 12 to 49 min each on 32 vCPUs (AMD EPYC).", "PBEsol+U single point, 3 runs (60 atoms, spin-polarised): from 21 s (16 k-points) to 75 s (60 k-points) on 16 vCPUs (AMD EPYC), summing to 2.0 min.", "PBEsol+U search for the lowest filling of the orbitals (60 atoms, 6 k-points, spin-polarised, light settings): 1.8 min on 16 vCPUs (AMD EPYC).", "PBEsol+U relaxation (60 atoms, 36 k-points, spin-polarised, 12 steps): 2.5 min on 16 vCPUs (AMD EPYC).", "PBEsol+U single point with band energies, 2 runs (60 atoms, 60 k-points, spin-polarised): 52 s (bands at 10 k-points) and 2.1 min (bands at 56 k-points) on 16 vCPUs (AMD EPYC).", "PBEsol+U DFPT permittivity and Born charges with their ground state (60 atoms, 36 k-points, 144-point k-mesh for the field's response in a reduced basis, spin-polarised): 14 min on 32 vCPUs (AMD EPYC).", "phono3py and FourPhonon, phonon Boltzmann transport with three-phonon scattering and randomly sampled four-phonon processes, after a fit of force constants to given forces (30 atoms, 147 three-phonon q-points): 5.1 min on 16 vCPUs (AMD EPYC).", "Together these used 106 vCPU-hours."]}}